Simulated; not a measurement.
{"material": "amorphous Si₀.₈Zr₀.₂O₂ on Si", "family": "amorphous insulators on silicon, germanium and other cubic channels", "design": {"channel": "Si", "host": "Si", "guest": "Zr", "share": 0.2, "nitrogen": 0}, "what": "one periodic stack of amorphous Si₀.₈Zr₀.₂O₂ and Si(001), with two interfaces", "formula": "Zr8O96Si120", "method": "A stack is periodic, with two abrupt interfaces on Si(001), and has no native oxide, interlayer, hydrogen or fixed charge. The insulator has just enough extra anions to take the electrons of the faces' cut bonds. The insulator was melted and quenched between the faces by the learned potential PET-MAD, with every mass set to 25 u, under restraints that keep the channel whole, its back bonds free of anions, the anions apart and the film unpolarised. Then r²SCAN relaxed it for up to about eight steps at one k-point, with the channel's inner planes held, and lined up the two sides by the potentials at their atoms. The insulator's edges are medians over 6 cells of the glass alone, which PET-MAD quenched and r²SCAN relaxed. They are from PBE0 with 1/ε∞ of exact exchange, in one snapshot of PET-MAD's zero-point and 300 K vibrations. The channel's edges are HSE06's at r²SCAN's lattice, with the valence edge raised as spin–orbit coupling raises r²SCAN's. The code is our DFT code, but for the channel's lattice and spin–orbit shift and the glass's ε∞, which are VASP's.", "check_against_measurements": {"summary": "This method failed its check, against internal photoemission from one group on 12 channels and photoemission from seven groups on silicon. Between channels, a change in the insulator's conduction edge over the channel's valence edge was 0.68 eV off (root mean square), where 0.5 was allowed and predicting no change gives 0.70. A change of insulator was 0.69 eV off for electrons, against 0.64, and 0.87 for holes, against 0.92. Without silica, both were about twice as far off as predicting no change. Against internal photoemission, the conduction edges of insulators other than silica lay 0.5 eV too low on silicon, on average, and 0.5 eV too high on germanium. Barriers for holes were 0.7 eV too high on average, and Al₂O₃'s and HfO₂'s on silicon 0.9 to 2.3 eV too high. Nine of the alloy channels weren't compared, SiGe among them. The channel's gap, which the barrier for electrons subtracts, is unchecked, as are the density, the permittivity and the bonds.", "properties": {}}, "caveats": ["The potential feels no long-range field, and it sets where the ions near the interface end up, and so the interface's dipole. Melting eight pairs again in r²SCAN moved their mean barriers by up to 0.7 eV, and the standard errors leave that out.", "A stack has a gap if r²SCAN gives it over 0.3 eV at its one k-point. The others are averaged in, and the mean is unsound if they are the majority.", "By our own rule, a cell is partly crystallised if its cations' strongest Bragg peak is over half a perfect crystal's. Glassy ones have 0.15 to 0.4 of it, and some lie between.", "The hybrid's gaps of these glasses can miss those of real films by about 2 eV either way. Silica's is 9.9 eV against a measured 8.9 (Afanas'ev and Stesmans, 2000)."], "against_photoemission": "This very pair wasn't compared. In the check's SiO₂ on Si, the insulator's conduction edge over the channel's valence edge is 0.11 eV below the median of 3 series of measurements (whose values span 0.2 eV), and the barrier for holes is 1.13 eV above the median of 5 series of measurements (whose values span 0.5 eV). This design may miss by another amount.", "this_stack": {"electron_barrier_ev": 1.401, "hole_barrier_ev": 6.463, "r2scan_gap_at_one_k_point_ev": 0.051}, "mean_of_all_stacks": {"electron_barrier_ev": 2.382, "hole_barrier_ev": 5.482, "percent_with_a_gap": 80.0}, "partly_crystallised": false, "strongest_bragg_peak_of_the_cations": 0.216, "mean_atom_of_the_channel_faces": {"bonds_to_insulator_anions": 2.062, "bonds_to_insulator_cations": 0.0, "bonds_along_the_face": 0.0, "share_with_under_four_bonds": 0.0}, "largest_force_left_ev_angstrom": 0.111, "quench_ps": 13.8, "structure_from_learned_potential": {"lattice_angstrom": [[10.88, 0.0, 0.0], [0.0, 10.88, 0.0], [0.0, 0.0, 32.773]], "sites_fractional": [["Si", 0.987, 0.9457, 0.4189], ["Si", 0.2629, 0.2527, 0.4047], ["Si", 0.0433, 0.5452, 0.4135], ["Si", 0.2527, 0.7413, 0.4024], ["Si", 0.4476, 0.9497, 0.4128], ["Si", 0.7702, 0.2337, 0.4213], ["Si", 0.4786, 0.4564, 0.4159], ["Si", 0.7592, 0.7547, 0.4166], ["Si", 0.1214, 0.3797, 0.3724], ["Si", 0.3724, 0.107, 0.3691], ["Si", 0.1197, 0.8672, 0.3681], ["Si", 0.3892, 0.6103, 0.3719], ["Si", 0.638, 0.3618, 0.3784], ["Si", 0.8894, 0.112, 0.3782], ["Si", 0.6205, 0.8691, 0.3757], ["Si", 0.878, 0.6259, 0.3738], ["Si", 0.9976, 0.2474, 0.3334], ["Si", 0.2427, 0.9952, 0.3288], ["Si", 0.9936, 0.7445, 0.3292], ["Si", 0.2511, 0.498, 0.3309], ["Si", 0.5044, 0.2455, 0.3333], ["Si", 0.7486, 0.0003, 0.3348], ["Si", 0.5033, 0.7474, 0.3318], ["Si", 0.7507, 0.4958, 0.3344], ["Si", 0.125, 0.125, 0.2905], ["Si", 0.375, 0.375, 0.2905], ["Si", 0.125, 0.625, 0.2905], ["Si", 0.375, 0.875, 0.2905], ["Si", 0.625, 0.125, 0.2905], ["Si", 0.875, 0.375, 0.2905], ["Si", 0.625, 0.625, 0.2905], ["Si", 0.875, 0.875, 0.2905], ["Si", 0.0, 0.0, 0.249], ["Si", 0.25, 0.25, 0.249], ["Si", 0.0, 0.5, 0.249], ["Si", 0.25, 0.75, 0.249], ["Si", 0.5, 0.0, 0.249], ["Si", 0.75, 0.25, 0.249], ["Si", 0.5, 0.5, 0.249], ["Si", 0.75, 0.75, 0.249], ["Si", 0.125, 0.375, 0.2075], ["Si", 0.375, 0.125, 0.2075], ["Si", 0.125, 0.875, 0.2075], ["Si", 0.375, 0.625, 0.2075], ["Si", 0.625, 0.375, 0.2075], ["Si", 0.875, 0.125, 0.2075], ["Si", 0.625, 0.875, 0.2075], ["Si", 0.875, 0.625, 0.2075], ["Si", 0.0, 0.25, 0.166], ["Si", 0.25, 0.0, 0.166], ["Si", 0.0, 0.75, 0.166], ["Si", 0.25, 0.5, 0.166], ["Si", 0.5, 0.25, 0.166], ["Si", 0.75, 0.0, 0.166], ["Si", 0.5, 0.75, 0.166], ["Si", 0.75, 0.5, 0.166], ["Si", 0.125, 0.125, 0.1245], ["Si", 0.375, 0.375, 0.1245], ["Si", 0.125, 0.625, 0.1245], ["Si", 0.375, 0.875, 0.1245], ["Si", 0.625, 0.125, 0.1245], ["Si", 0.875, 0.375, 0.1245], ["Si", 0.625, 0.625, 0.1245], ["Si", 0.875, 0.875, 0.1245], ["Si", 0.9957, 0.0063, 0.0786], ["Si", 0.254, 0.2487, 0.084], ["Si", 0.998, 0.4974, 0.0842], ["Si", 0.2462, 0.7562, 0.0849], ["Si", 0.5029, 0.9975, 0.0832], ["Si", 0.7526, 0.2575, 0.0775], ["Si", 0.5023, 0.4979, 0.0822], ["Si", 0.7481, 0.7549, 0.0815], ["Si", 0.1338, 0.3804, 0.044], ["Si", 0.3773, 0.1205, 0.0431], ["Si", 0.1282, 0.8752, 0.0401], ["Si", 0.3743, 0.6323, 0.0467], ["Si", 0.6252, 0.387, 0.0339], ["Si", 0.8817, 0.1437, 0.0306], ["Si", 0.6277, 0.8876, 0.0372], ["Si", 0.87, 0.6177, 0.0449], ["Si", 0.0712, 0.2376, 0.9941], ["Si", 0.2478, 0.0087, 0.998], ["Si", 0.0106, 0.7262, 0.0061], ["Si", 0.227, 0.5395, 0.0058], ["Si", 0.498, 0.2372, 0.9985], ["Si", 0.7191, 0.0472, 0.9922], ["Si", 0.5051, 0.7375, 0.0036], ["Si", 0.6853, 0.5221, 0.9761], ["O", 0.2982, 0.6357, 0.6022], ["O", 0.9031, 0.5951, 0.8244], ["Si", 0.083, 0.1438, 0.67], ["Si", 0.1929, 0.5219, 0.8121], ["O", 0.7233, 0.8424, 0.5742], ["O", 0.9475, 0.9399, 0.548], ["O", 0.4759, 0.0167, 0.4565], ["O", 0.853, 0.3064, 0.4559], ["Si", 0.4582, 0.3568, 0.501], ["O", 0.1398, 0.3015, 0.9532], ["O", 0.8315, 0.9942, 0.795], ["O", 0.5229, 0.3811, 0.866], ["O", 0.9601, 0.669, 0.899], ["O", 0.963, 0.607, 0.6778], ["O", 0.2262, 0.3696, 0.6101], ["O", 0.117, 0.1375, 0.6202], ["O", 0.6161, 0.4296, 0.7341], ["O", 0.7272, 0.9844, 0.6783], ["O", 0.5916, 0.9129, 0.7531], ["O", 0.1941, 0.1091, 0.5224], ["Si", 0.5256, 0.5467, 0.7269], ["O", 0.2929, 0.3703, 0.8966], ["Si", 0.8696, 0.9635, 0.6748], ["O", 0.7734, 0.4591, 0.6624], ["Si", 0.8586, 0.7028, 0.9334], ["O", 0.2677, 0.7319, 0.7184], ["O", 0.4234, 0.1472, 0.7211], ["O", 0.9972, 0.4987, 0.458], ["O", 0.299, 0.7591, 0.7991], ["O", 0.5254, 0.3949, 0.6181], ["O", 0.3952, 0.5308, 0.7495], ["O", 0.7634, 0.0024, 0.9465], ["Zr", 0.5762, 0.0371, 0.711], ["Zr", 0.4137, 0.7107, 0.8473], ["O", 0.3054, 0.9576, 0.7513], ["O", 0.9008, 0.2443, 0.7833], ["O", 0.5406, 0.7713, 0.6206], ["O", 0.9055, 0.9151, 0.6285], ["O", 0.7705, 0.7523, 0.7713], ["O", 0.7378, 0.37, 0.581], ["O", 0.934, 0.7822, 0.967], ["O", 0.6106, 0.6467, 0.9859], ["O", 0.5783, 0.6802, 0.7339], ["O", 0.2197, 0.1909, 0.4477], ["Si", 0.8821, 0.4122, 0.5737], ["Si", 0.2293, 0.771, 0.5992], ["O", 0.0598, 0.9513, 0.4632], ["O", 0.4943, 0.5174, 0.6785], ["Si", 0.2017, 0.2465, 0.8096], ["O", 0.3359, 0.5097, 0.8314], ["O", 0.9882, 0.3173, 0.5879], ["Si", 0.378, 0.3785, 0.8572], ["O", 0.9068, 0.5355, 0.6007], ["O", 0.5111, 0.6085, 0.8855], ["Si", 0.2798, 0.3518, 0.9454], ["Zr", 0.7287, 0.2822, 0.7694], ["O", 0.6114, 0.449, 0.9394], ["Si", 0.4077, 0.8812, 0.9319], ["O", 0.0689, 0.2953, 0.6677], ["O", 0.0679, 0.2994, 0.4969], ["Si", 0.58, 0.0982, 0.4779], ["O", 0.3386, 0.262, 0.8289], ["Si", 0.2458, 0.8259, 0.7604], ["O", 0.3421, 0.8453, 0.4257], ["O", 0.672, 0.2167, 0.7076], ["O", 0.9256, 0.8568, 0.7045], ["O", 0.6877, 0.1308, 0.4461], ["Si", 0.9976, 0.6747, 0.8522], ["Si", 0.6664, 0.7178, 0.6033], ["O", 0.5194, 0.9862, 0.5868], ["Si", 0.2708, 0.5815, 0.7294], ["O", 0.6991, 0.9733, 0.8653], ["O", 0.1314, 0.6102, 0.8453], ["Si", 0.8538, 0.9418, 0.5845], ["O", 0.5464, 0.9317, 0.9242], ["O", 0.7419, 0.4327, 0.8004], ["Si", 0.8569, 0.5727, 0.6459], ["Si", 0.6435, 0.9838, 0.5619], ["O", 0.3122, 0.3275, 0.5068], ["Si", 0.8258, 0.4753, 0.8383], ["O", 0.0894, 0.181, 0.8336], ["O", 0.2931, 0.4876, 0.9646], ["O", 0.3258, 0.8765, 0.6118], ["O", 0.7487, 0.7852, 0.9134], ["O", 0.7322, 0.5087, 0.8743], ["O", 0.9951, 0.8095, 0.8321], ["Si", 0.7586, 0.0644, 0.832], ["O", 0.9268, 0.3718, 0.8511], ["O", 0.6882, 0.6821, 0.4497], ["Zr", 0.627, 0.3684, 0.675], ["O", 0.5252, 0.2248, 0.4953], ["O", 0.6311, 0.0107, 0.5148], ["Si", 0.2898, 0.097, 0.7336], ["O", 0.3965, 0.2714, 0.962], ["O", 0.8097, 0.5744, 0.953], ["O", 0.555, 0.7502, 0.8122], ["O", 0.607, 0.1451, 0.9813], ["O", 0.4766, 0.9632, 0.6671], ["O", 0.4918, 0.4559, 0.4658], ["Zr", 0.0706, 0.7456, 0.6908], ["Si", 0.6242, 0.7765, 0.7698], ["Zr", 0.1094, 0.9496, 0.5208], ["O", 0.769, 0.6928, 0.6374], ["O", 0.1808, 0.8098, 0.5541], ["O", 0.1181, 0.6313, 0.9894], ["O", 0.8612, 0.144, 0.856], ["O", 0.8682, 0.8584, 0.4276], ["O", 0.1526, 0.6468, 0.4252], ["Si", 0.4646, 0.9006, 0.6241], ["O", 0.6646, 0.1548, 0.8063], ["Si", 0.6903, 0.9233, 0.9123], ["O", 0.518, 0.4176, 0.5413], ["Zr", 0.9181, 0.849, 0.7797], ["O", 0.1692, 0.5689, 0.7647], ["Si", 0.1028, 0.2894, 0.6182], ["Zr", 0.3401, 0.4917, 0.6343], ["Si", 0.6073, 0.4431, 0.5787], ["O", 0.1331, 0.1019, 0.9893], ["O", 0.1933, 0.084, 0.6955], ["O", 0.3613, 0.8337, 0.8876], ["O", 0.1462, 0.3842, 0.8065], ["Si", 0.951, 0.382, 0.4837], ["O", 0.2194, 0.1838, 0.7657], ["O", 0.8897, 0.4331, 0.5253], ["O", 0.1265, 0.7753, 0.6357], ["Si", 0.2008, 0.2333, 0.4947], ["O", 0.9516, 0.0859, 0.682], ["O", 0.0969, 0.8286, 0.7524], ["O", 0.7597, 0.0582, 0.5807], ["Si", 0.5956, 0.4891, 0.8921], ["O", 0.3703, 0.3532, 0.4127], ["O", 0.2395, 0.5271, 0.6847], ["O", 0.4179, 0.7712, 0.9646], ["O", 0.6366, 0.5919, 0.5791], ["Si", 0.9499, 0.2373, 0.8312], ["O", 0.3141, 0.9788, 0.9534]]}, "structure_after_r2scan": {"lattice_angstrom": [[10.88, 0.0, 0.0], [0.0, 10.88, 0.0], [0.0, 0.0, 32.773]], "sites_fractional": [["Si", 0.9847, 0.9528, 0.4172], ["Si", 0.2636, 0.2547, 0.4052], ["Si", 0.0463, 0.5497, 0.4145], ["Si", 0.253, 0.7441, 0.4037], ["Si", 0.4465, 0.9516, 0.4137], ["Si", 0.7699, 0.2401, 0.4196], ["Si", 0.4769, 0.4583, 0.4155], ["Si", 0.7619, 0.7587, 0.4198], ["Si", 0.1234, 0.3831, 0.3735], ["Si", 0.3715, 0.1082, 0.3698], ["Si", 0.1201, 0.869, 0.3686], ["Si", 0.3879, 0.6124, 0.3725], ["Si", 0.6378, 0.367, 0.378], ["Si", 0.8882, 0.1157, 0.3775], ["Si", 0.6206, 0.8685, 0.3779], ["Si", 0.8793, 0.6298, 0.3759], ["Si", 0.9996, 0.25, 0.3333], ["Si", 0.2434, 0.9959, 0.3289], ["Si", 0.994, 0.7449, 0.3297], ["Si", 0.2521, 0.4994, 0.3309], ["Si", 0.5045, 0.2462, 0.3335], ["Si", 0.7466, 0.9991, 0.3349], ["Si", 0.5043, 0.7489, 0.3322], ["Si", 0.754, 0.4996, 0.3344], ["Si", 0.125, 0.125, 0.2905], ["Si", 0.375, 0.375, 0.2905], ["Si", 0.125, 0.625, 0.2905], ["Si", 0.375, 0.875, 0.2905], ["Si", 0.625, 0.125, 0.2905], ["Si", 0.875, 0.375, 0.2905], ["Si", 0.625, 0.625, 0.2905], ["Si", 0.875, 0.875, 0.2905], ["Si", 0.0, 0.0, 0.249], ["Si", 0.25, 0.25, 0.249], ["Si", 0.0, 0.5, 0.249], ["Si", 0.25, 0.75, 0.249], ["Si", 0.5, 0.0, 0.249], ["Si", 0.75, 0.25, 0.249], ["Si", 0.5, 0.5, 0.249], ["Si", 0.75, 0.75, 0.249], ["Si", 0.125, 0.375, 0.2075], ["Si", 0.375, 0.125, 0.2075], ["Si", 0.125, 0.875, 0.2075], ["Si", 0.375, 0.625, 0.2075], ["Si", 0.625, 0.375, 0.2075], ["Si", 0.875, 0.125, 0.2075], ["Si", 0.625, 0.875, 0.2075], ["Si", 0.875, 0.625, 0.2075], ["Si", 0.0, 0.25, 0.166], ["Si", 0.25, 0.0, 0.166], ["Si", 0.0, 0.75, 0.166], ["Si", 0.25, 0.5, 0.166], ["Si", 0.5, 0.25, 0.166], ["Si", 0.75, 0.0, 0.166], ["Si", 0.5, 0.75, 0.166], ["Si", 0.75, 0.5, 0.166], ["Si", 0.125, 0.125, 0.1245], ["Si", 0.375, 0.375, 0.1245], ["Si", 0.125, 0.625, 0.1245], ["Si", 0.375, 0.875, 0.1245], ["Si", 0.625, 0.125, 0.1245], ["Si", 0.875, 0.375, 0.1245], ["Si", 0.625, 0.625, 0.1245], ["Si", 0.875, 0.875, 0.1245], ["Si", 0.9935, 0.007, 0.0793], ["Si", 0.2516, 0.25, 0.0848], ["Si", 0.9952, 0.5005, 0.0851], ["Si", 0.2426, 0.758, 0.0855], ["Si", 0.5015, 0.9985, 0.0838], ["Si", 0.7489, 0.2584, 0.0779], ["Si", 0.5, 0.4991, 0.0829], ["Si", 0.7473, 0.7548, 0.0818], ["Si", 0.1287, 0.3804, 0.0458], ["Si", 0.371, 0.1181, 0.0448], ["Si", 0.1196, 0.8718, 0.0407], ["Si", 0.3689, 0.6319, 0.0483], ["Si", 0.6158, 0.3835, 0.0346], ["Si", 0.8758, 0.142, 0.0315], ["Si", 0.6244, 0.8874, 0.0379], ["Si", 0.8619, 0.612, 0.0447], ["Si", 0.0633, 0.2362, 0.9976], ["Si", 0.2403, 0.007, 0.0011], ["Si", 0.0032, 0.721, 0.0072], ["Si", 0.2225, 0.5379, 0.0078], ["Si", 0.4879, 0.2342, 0.0004], ["Si", 0.7113, 0.047, 0.9937], ["Si", 0.4986, 0.7386, 0.0059], ["Si", 0.674, 0.5192, 0.9792], ["O", 0.2986, 0.6476, 0.6019], ["O", 0.8727, 0.5927, 0.8243], ["Si", 0.0818, 0.1471, 0.6707], ["Si", 0.1753, 0.5218, 0.8115], ["O", 0.7222, 0.854, 0.5731], ["O", 0.9545, 0.9459, 0.5493], ["O", 0.4748, 0.0203, 0.4578], ["O", 0.852, 0.311, 0.4553], ["Si", 0.4522, 0.3662, 0.499], ["O", 0.1291, 0.3008, 0.9563], ["O", 0.8179, 0.9947, 0.7957], ["O", 0.5015, 0.3808, 0.8686], ["O", 0.9385, 0.6684, 0.8976], ["O", 0.96, 0.6177, 0.675], ["O", 0.2128, 0.3794, 0.6108], ["O", 0.1109, 0.1447, 0.6209], ["O", 0.6091, 0.4382, 0.7333], ["O", 0.7245, 0.9961, 0.6814], ["O", 0.5784, 0.9186, 0.7528], ["O", 0.1937, 0.1165, 0.5237], ["Si", 0.5131, 0.5504, 0.7268], ["O", 0.2743, 0.3696, 0.8989], ["Si", 0.8651, 0.9673, 0.6757], ["O", 0.7702, 0.4702, 0.6623], ["Si", 0.8438, 0.6994, 0.9347], ["O", 0.2629, 0.7355, 0.7207], ["O", 0.4151, 0.1496, 0.7276], ["O", 0.0002, 0.5037, 0.4596], ["O", 0.279, 0.7592, 0.8022], ["O", 0.5177, 0.4118, 0.6172], ["O", 0.3829, 0.5292, 0.7495], ["O", 0.7531, 0.004, 0.9471], ["Zr", 0.5674, 0.0469, 0.7112], ["Zr", 0.4008, 0.7141, 0.8488], ["O", 0.2943, 0.9578, 0.7543], ["O", 0.88, 0.2495, 0.7838], ["O", 0.5424, 0.7904, 0.6215], ["O", 0.8992, 0.921, 0.6293], ["O", 0.7538, 0.7551, 0.7706], ["O", 0.7278, 0.3836, 0.581], ["O", 0.9258, 0.7747, 0.9674], ["O", 0.6033, 0.6462, 0.9891], ["O", 0.5583, 0.6867, 0.734], ["O", 0.2148, 0.1939, 0.4482], ["Si", 0.8736, 0.4202, 0.5729], ["Si", 0.2301, 0.7827, 0.5971], ["O", 0.0579, 0.9661, 0.4621], ["O", 0.4836, 0.5226, 0.6786], ["Si", 0.1814, 0.2465, 0.8104], ["O", 0.3153, 0.5098, 0.8331], ["O", 0.9719, 0.3234, 0.5918], ["Si", 0.357, 0.3789, 0.8591], ["O", 0.8998, 0.5458, 0.5986], ["O", 0.4927, 0.6087, 0.8866], ["Si", 0.269, 0.3494, 0.948], ["Zr", 0.708, 0.284, 0.7692], ["O", 0.591, 0.4512, 0.9423], ["Si", 0.3974, 0.8806, 0.9342], ["O", 0.065, 0.298, 0.6698], ["O", 0.063, 0.302, 0.499], ["Si", 0.5771, 0.109, 0.4765], ["O", 0.3165, 0.2627, 0.8308], ["Si", 0.2333, 0.8261, 0.7623], ["O", 0.3414, 0.8477, 0.428], ["O", 0.6557, 0.2255, 0.7075], ["O", 0.9134, 0.8579, 0.7054], ["O", 0.6846, 0.1408, 0.4453], ["Si", 0.9718, 0.6713, 0.8506], ["Si", 0.6623, 0.7312, 0.6016], ["O", 0.5247, 0.0051, 0.5869], ["Si", 0.2594, 0.5839, 0.729], ["O", 0.6854, 0.9717, 0.8661], ["O", 0.1042, 0.6042, 0.8439], ["Si", 0.8568, 0.9502, 0.5841], ["O", 0.5341, 0.934, 0.9253], ["O", 0.7096, 0.4262, 0.8044], ["Si", 0.8521, 0.583, 0.644], ["Si", 0.6471, 0.9989, 0.561], ["O", 0.3067, 0.3362, 0.5066], ["Si", 0.7995, 0.4731, 0.8402], ["O", 0.0676, 0.1847, 0.8348], ["O", 0.2888, 0.4847, 0.9668], ["O", 0.3269, 0.8897, 0.609], ["O", 0.7332, 0.7849, 0.9161], ["O", 0.7118, 0.5058, 0.8775], ["O", 0.9739, 0.8041, 0.8293], ["Si", 0.74, 0.063, 0.832], ["O", 0.9059, 0.3739, 0.8521], ["O", 0.7027, 0.6931, 0.457], ["Zr", 0.6214, 0.3798, 0.6728], ["O", 0.5202, 0.2341, 0.4947], ["O", 0.6347, 0.0288, 0.5147], ["Si", 0.2806, 0.0966, 0.7363], ["O", 0.3855, 0.2668, 0.9636], ["O", 0.7951, 0.5701, 0.9533], ["O", 0.5397, 0.755, 0.8121], ["O", 0.5982, 0.1437, 0.9831], ["O", 0.4695, 0.9838, 0.6654], ["O", 0.4913, 0.4692, 0.4659], ["Zr", 0.069, 0.7549, 0.689], ["Si", 0.6077, 0.7817, 0.7694], ["Zr", 0.1122, 0.9565, 0.518], ["O", 0.7629, 0.7022, 0.6361], ["O", 0.1818, 0.8153, 0.5521], ["O", 0.1133, 0.6283, 0.9908], ["O", 0.838, 0.1481, 0.856], ["O", 0.8691, 0.866, 0.4295], ["O", 0.1537, 0.6519, 0.428], ["Si", 0.4636, 0.9181, 0.6224], ["O", 0.6461, 0.1505, 0.8048], ["Si", 0.6779, 0.9238, 0.9138], ["O", 0.5069, 0.426, 0.5409], ["Zr", 0.9022, 0.8516, 0.7767], ["O", 0.1578, 0.5702, 0.7643], ["Si", 0.092, 0.2965, 0.6195], ["Zr", 0.3329, 0.5, 0.6327], ["Si", 0.5977, 0.4573, 0.5768], ["O", 0.1274, 0.102, 0.9922], ["O", 0.1942, 0.0883, 0.6956], ["O", 0.3484, 0.8327, 0.8899], ["O", 0.1284, 0.3842, 0.8048], ["Si", 0.9494, 0.3857, 0.4829], ["O", 0.2001, 0.1775, 0.7677], ["O", 0.8852, 0.4344, 0.5249], ["O", 0.1294, 0.7876, 0.6342], ["Si", 0.1972, 0.2391, 0.4946], ["O", 0.9538, 0.0846, 0.684], ["O", 0.0866, 0.8326, 0.7523], ["O", 0.7651, 0.0683, 0.5811], ["Si", 0.5748, 0.4878, 0.8952], ["O", 0.3734, 0.3489, 0.418], ["O", 0.2319, 0.535, 0.6836], ["O", 0.412, 0.7698, 0.9663], ["O", 0.6263, 0.6062, 0.578], ["Si", 0.9283, 0.2404, 0.8317], ["O", 0.3044, 0.977, 0.9561]]}, "definitions": "The barrier for holes is the channel's valence edge less the insulator's, and that for electrons is the insulator's conduction edge less the channel's. By our own rule, the glass's valence edge passes over one filled level for every 20 anions, which in oxides usually puts it 0.2 to 0.7 eV under the highest, and with nitrogen can put it further. Its conduction edge passes over up to as many empty levels that are spread over fewer than ten atoms.", "run_times": ["r²SCAN and HSE06 on the channel's crystal in our DFT code (8 atoms): 26 s on 16 vCPUs (Intel Xeon).", "melt, quench and vibrations of the glass with PET-MAD, 6 runs (105 atoms): 2,096 to 2,919 s each on 4 vCPUs (AMD EPYC).", "r²SCAN relaxation of the glass in our DFT code, 6 runs (105 atoms): 147 to 298 s each on 16 vCPUs (AMD EPYC, Intel Xeon).", "levels of the glass in our DFT code, once with HSE06 and twice with dielectric-dependent PBE0, 6 runs (105 atoms): 172 to 448 s each on 16 vCPUs (AMD EPYC, Intel Xeon).", "melt and quench of the insulator on the channel with PET-MAD, 10 runs (224 atoms): 577 to 1,143 s each on 16 vCPUs (AMD EPYC, Intel Xeon).", "r²SCAN relaxation of the stack in our DFT code, 10 runs (224 atoms): 92 to 252 s each on 16 vCPUs (AMD EPYC, Intel Xeon)."]}